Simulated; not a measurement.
{"formula": "CrNiB3", "space_group": "Cmcm", "property": "plasma frequency and Fermi velocity", "method": {"name": "r²SCAN", "program": "The DFT code and BoltzTraP2 26.3.1", "known_error": "In our tests on 28 metals, its plasma frequencies missed the measured ones by 13% in the median and were mostly too high, most of all in the magnets Fe and FeSn, at 1.7 and 2.6 times the measured."}, "notes": ["BoltzTraP2 interpolated the bands from 1584 irreducible k-points. The sums over the Fermi surface are at 300 K, without spin–orbit coupling. The plasma frequency is Drude's, unscreened. All electrons are taken to have one mean free path λ, which isn't calculated. Correlations that make electrons heavier are left out.", "These are the figures of the magnetic order that is given, and can change much with that order.", "The remaining notes are on the crystal's structure and ground state.", "r²SCAN puts the magnetic metals Cr, Fe and Co too low in energy beside many of their compounds, so one that has been made can seem unstable, most of all where that element is among its competing phases.", "r²SCAN can give a metal moments that are too large, or that the real one lacks, and can choose the wrong order."], "values": {"plasma_frequency_eV": 2.67, "rms_fermi_velocity_1e5_m_per_s": 2.83, "resistivity_times_mean_free_path_1e-16_ohm_m2": 21.5, "lowest_plasma_frequency_eV": 1.18, "highest_plasma_frequency_eV": 3.67, "resistivity_times_mean_free_path_along_best_axis_1e-16_ohm_m2": 12.1, "resistivity_times_mean_free_path_along_worst_axis_1e-16_ohm_m2": 111}, "structure": {"cell": {"a": 3.032, "b": 17.439, "c": 2.959}, "sites": [["Cr", "4c", 0, 0.0719, 0.25], ["Ni", "4c", 0, 0.7932, 0.25], ["B", "4c", 0, 0.3778, 0.25], ["B", "4c", 0, 0.4751, 0.25], ["B", "4c", 0, 0.6744, 0.25]], "relaxed_in": "r²SCAN", "starting_structure": "a calculated one, made by putting other elements into a structure from the Materials Project or the Crystallography Open Database and relaxing it with the learned potential PET-OMat"}, "ground_state": {"method": "r²SCAN", "program": "dft", "energy_above_hull_meV_per_atom": 6, "magnetic_order": "antiferromagnetic"}, "notes_on_the_results": {"notes": ["The plasma frequency is 3.67 eV along a, 2.57 along c and 1.18 along b, with a root mean square of 2.67. On their own k-mesh, these sums have 0.27 states per eV and atom at the Fermi level.", "The resistivity times λ is 12.1 × 10⁻¹⁶ Ω m² along a, 21.1 along c and 111 along b, with a harmonic mean of 21.5."]}, "run_times": {"this_property": ["r²SCAN single point with band energies, 10 runs (20 atoms, 576 k-points, spin-polarised): from 16 s (bands at 108 k-points) to 60 s (bands at 315 k-points) on 16 vCPUs, summing to 5.5 min.", "BoltzTraP2, band interpolation and Boltzmann transport, 4 runs (20 atoms, 16 bands): from 4 s (108 irreducible k-points) to 17 s (1,584 irreducible k-points) on 4 vCPUs (AMD EPYC), summing to 32 s.", "Together these used 90 vCPU-minutes."]}}